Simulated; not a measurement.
{"formula": "Ta4V2C3S3", "space_group": "C2/c", "property": "band gap", "method": {"name": "HSE06, without phonons or spin–orbit coupling", "program": "dft", "known_error": "In our tests HSE06 left no gap in two magnets that are measured to have one of about 1 eV or more."}, "notes": ["The calculation keeps the crystal's symmetry, so it could miss a gap that needs orbitals or charges to order, or atoms to pair.", "The remaining notes are on the crystal's structure and ground state.", "r²SCAN can give a metal moments that are too large, or that the real one lacks, and can choose the wrong order."], "structure": {"cell": {"a": 9.786, "b": 5.656, "c": 11.772, "beta": 106.09}, "sites": [["Ta", "8f", 0.1147, 0.0881, 0.0957], ["Ta", "8f", 0.221, 0.0825, 0.4043], ["V", "8f", 0.0512, 0.4193, 0.9095], ["C", "4c", 0.25, 0.25, 0], ["C", "8f", 0.0822, 0.2523, 0.5], ["S", "4e", 0, 0.9046, 0.25], ["S", "8f", 0.16, 0.4233, 0.25]], "relaxed_in": "r²SCAN", "starting_structure": "a calculated one from the Open Quantum Materials Database"}, "values": {"band_gap_eV": 0.0}, "ground_state": {"method": "r²SCAN", "program": "dft", "energy_above_hull_meV_per_atom": 147, "band_gap_eV": 0.0, "band_gap_with_spin_orbit_eV": 0.0, "magnetic_order": "antiferromagnetic"}, "run_times": {"this_property": ["HSE06 single point with band energies (24 atoms, 50 k-points, bands at 9 k-points, spin-polarised): 94 s on 16 vCPUs (AMD EPYC).", "HSE06 single point with band energies (24 atoms, 50 k-points, bands at 9 k-points, spin-polarised): 4.2 min on 32 vCPUs (Intel Xeon).", "PBEsol+U single point, 4 runs (24 atoms, 9 k-points, spin-polarised): 16 to 86 s each on 4 vCPUs (Intel Xeon), summing to 2.5 min.", "PBEsol+U search for the lowest filling of the orbitals (24 atoms, 9 k-points, spin-polarised, light settings): 44 s on 4 vCPUs (Intel Xeon).", "Together these used 2.9 vCPU-hours."]}}